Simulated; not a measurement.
{"formula": "NaYZn(SO4)3", "space_group": "R3c", "property": "effective masses", "method": {"name": "r²SCAN without spin–orbit coupling or phonons, as the bare bands' conductivity masses, averaged over each edge's carriers at 300 K", "program": "The DFT code and BoltzTraP2 26.3.1", "known_error": "We have no test on bands as narrow as its holes', whose masses depend strongly on the functional, and whose real carriers often hop as small polarons, while in our tests the electrons' masses of 12 semiconductors were 8% off HSE06's."}, "notes": ["A carrier's mass is the harmonic mean over directions.", "The distance to the next band is the least at one k-point, among the states within 0.1 eV of the edge.", "The remaining notes are on the crystal's structure and ground state.", "The gap in r²SCAN is typically 20 to 30% too narrow, by our tests."], "values": {"electron_mass_mₑ": 0.55, "electron_masses_by_direction_mₑ": {"in the ab plane": 0.53, "along c": 0.62}, "electron_density_of_states_mass_mₑ": 0.55, "effective_density_of_conduction_states_at_300_K_per_cm3": 1e+19, "conduction_bottom_at": "Γ", "distance_to_the_next_conduction_band_eV": 1.06, "hole_mass_mₑ": 3.6, "hole_masses_by_direction_mₑ": {"in the ab plane": 2.5, "along c": 19}, "hole_density_of_states_mass_mₑ": 4.2, "effective_density_of_valence_states_at_300_K_per_cm3": 2.2e+20, "valence_top_at": "Γ", "distance_to_the_next_valence_band_eV": 0.0}, "structure": {"cell": {"a": 8.865, "c": 22.733}, "sites": [["Na", "6a", 0, 0, -0.0003], ["Y", "6a", 0, 0, 0.1494], ["Zn", "6a", 0, 0, 0.3561], ["S", "18b", 0.0459, 0.3613, 0.4233], ["O", "18b", -0.0074, 0.199, 0.7033], ["O", "18b", 0.0329, 0.1894, 0.4216], ["O", "18b", 0.138, 0.4543, 0.4768], ["O", "18b", 0.1375, 0.4661, 0.7551]], "relaxed_in": "r²SCAN", "starting_structure": "a calculated one from the Materials Project"}, "ground_state": {"method": "r²SCAN", "program": "dft", "energy_above_hull_meV_per_atom": 33, "magnetic_order": "none"}, "run_times": {"this_property": ["r²SCAN single point with band energies, 5 runs (36 atoms, 25 k-points): from 20 s (bands at 19 k-points) to 5.2 min (bands at 320 k-points) on 16 vCPUs (Intel Xeon), summing to 12 min.", "BoltzTraP2, band interpolation and Boltzmann transport (36 atoms, 13 bands, 178 irreducible k-points): 6 s on 4 vCPUs (AMD EPYC).", "Together these used 3.3 vCPU-hours."]}}